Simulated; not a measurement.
{"formula": "ZnIn2S4", "space_group": "Fd-3m", "property": "surface energy and band edges", "of": {"face": "(1 0 0)", "terminations": ["half a plane of Zn, with In2S4 at 1.33 Å beneath it as cut", "half a plane of Zn, with In2S4 at 1.33 Å beneath it as cut"]}, "method": {"name": "r²SCAN on a slab, with HSE06 for the band edges that are marked so", "program": "dft", "known_error": "In our tests on ten faces, ionisation energies were on average 0.4 eV off in HSE06 and 0.8 in r²SCAN, and up to 1.1 and 1.7 too low (MgO), and seven faces' affinities 0.3 and 0.4 eV off on average, and up to 0.9 and 1.2; the surface energy is untested."}, "notes": ["The band edges are the crystal's own, and leave out the face's states in the gap, which either side may hold.", "The cut leaves half of one plane on each side, and a face that ends in a whole plane can have very different values.", "The cut breaks 7.1 In–S (2.62 Å) and 3.5 Zn–S (2.38 Å) bonds per nm², for the two new faces together.", "The slab's two sides end in the same planes, but their atoms may lie differently, so its energy and stress are their means, and any pair of numbers has one for each.", "The slab is bare and stoichiometric. A learned potential (PET-OMat) chose its cut and starting positions, from which r²SCAN relaxed it, with its middle held. A reconstruction may have been missed.", "The remaining notes are on the crystal's structure and ground state.", "The gap in r²SCAN is typically 20 to 30% too narrow, by our tests."], "caution": "Some of these results are doubtful; see the notes after them.", "structure": {"origin_choice": 2, "cell": {"a": 10.641}, "sites": [["Zn", "8a", 0.125, 0.125, 0.125], ["In", "16d", 0.5, 0.5, 0.5], ["S", "32e", 0.254, 0.254, 0.254]], "relaxed_in": "r²SCAN", "starting_structure": "a calculated one from the Materials Project", "slab": {"atoms": 84, "thickness_A": 16.0, "surface_cell": {"a": 7.52, "b": 15.05, "gamma": 90.0}}}, "values": {"mean_surface_energy_J_per_m2": 0.5, "ionisation_energy_eV": [6.4, 6.45], "electron_affinity_eV": [4.53, 4.58], "ionisation_energy_hse06_eV": [6.75, 6.8], "electron_affinity_hse06_eV": [4.38, 4.43], "filled_surface_states_above_valence_top_eV": 0.62, "mean_tensile_surface_stress_averaged_over_directions_N_per_m": 0.5, "outer_atoms_move_out_from_slab_middle_A": [{"Zn": -1.24}, {"Zn": -1.32}]}, "ground_state": {"method": "r²SCAN", "program": "dft", "energy_above_hull_meV_per_atom": 0, "magnetic_order": "none"}, "notes_on_the_results": {"notes": ["Relaxing moves Zn atoms by up to 1.3 Å, so the values are of a face that has rearranged, and may no longer end as it was cut.", "The surface stress isn't converged with thickness: a thinner slab gives 0.7 N/m."]}, "run_times": {"this_property": ["The learned potential PET-OMat, first guess at the structure, which DFT may not use (14 atoms): 8 s on 4 vCPUs (Intel Xeon).", "The learned potential PET-OMat, screening and relaxations of candidate slabs, 3 runs (at most 128 atoms): from 73 s (1 face) to 7.2 min (8 faces) on 16 vCPUs (AMD EPYC), summing to 11 min.", "r²SCAN relaxation in a fixed cell, 6 runs (cell with vacuum): from 42 s (56 atoms, 6 k-points, 5 steps) to 2.5 min (112 atoms, 6 k-points, 6 steps) on 16 vCPUs (AMD EPYC), summing to 9.4 min.", "r²SCAN single point, 10 runs: from 23 s (70 atoms, 3 k-points, cell with vacuum) to 4.6 min (84 atoms, 32 k-points, cell with vacuum) on 16 vCPUs (AMD EPYC), summing to 15 min.", "r²SCAN single point, 4 runs: from 17 s (14 atoms, 128 k-points) to 46 s (56 atoms, 2 k-points, cell with vacuum) on 4 vCPUs (AMD EPYC), summing to 1.9 min.", "r²SCAN single point with band energies, 3 runs (cell with vacuum): from 2.5 min (84 atoms, 6 k-points, bands at 14 k-points) to 4.8 min (112 atoms, 8 k-points, bands at 10 k-points) on 16 vCPUs (AMD EPYC), summing to 9.9 min.", "r²SCAN single point with band energies (14 atoms, 3×3×3 k-mesh, bands at 1 k-point): 7 s on 4 vCPUs (AMD EPYC).", "HSE06 single point with band energies (14 atoms, 3×3×3 k-mesh, bands at 1 k-point): 16 s on 16 vCPUs (AMD EPYC).", "HSE06 single point, 2 runs (cell with vacuum): 11 min (56 atoms, 2 k-points) and 49 min (70 atoms, 3 k-points) on 16 vCPUs (AMD EPYC).", "Together these used 28 vCPU-hours.", "These runs were for 3 cuts of its faces together."]}}